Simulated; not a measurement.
{"material": "amorphous Si₈₈H₁₂ at 2.281 g/cm³", "nominal_atomic_percent": {"H": 12.0, "Si": 88.0}, "how_its_cells_were_made": "Learned potentials (NEPs) cooled 6 melts of about 109 atoms (starting temperature 2000 to 2200 K) at 4.7 to 74 K/ps, at the stated density. Of several coolings of each, the amorphous one of lowest energy was annealed by the learned potential PET-MAD. The amorphous ones were 6 from NEP89. VASP, in r²SCAN+rVV10 without spin, then relaxed each glass's atoms at 0 K. Springs hindered gas molecules from forming while it was hot. The density is an input. So fast a quench leaves far more dangling bonds than a real film has, and the composition may really crystallise or unmix.", "cell": "Number 6 of 6. One cell's values scatter about the glass's.", "atoms_in_the_cell": {"H": 12, "Si": 93}, "structure": {"method": "A learned potential's quench, last relaxed in r²SCAN+rVV10 by our DFT code.", "cubic_cell_side_angstrom": 12.408, "positions_angstrom": {"H": [[1.55, 3.75, 2.48], [5.21, 10.82, 2.77], [5.58, 0.8, 0.54], [6.78, 0.56, 2.35], [2.68, 0.52, 0.94], [4.05, 2.53, 0.49], [4.93, 10.42, 11.66], [3.8, 2.14, 2.3], [6.2, 2.54, 3.21], [3.38, 0.67, 11.55], [8.94, 0.23, 3.27], [1.17, 2.19, 0.73]], "Si": [[11.82, 2.65, 10.63], [10.21, 4.16, 8.09], [11.03, 11.19, 0.95], [0.73, 6.61, 7.84], [2.4, 11.84, 5.81], [8.21, 0.94, 6.3], [8.63, 9.76, 6.53], [9.5, 7.7, 12.02], [2.5, 8.1, 7.35], [3.82, 6.26, 2.93], [5.54, 7.37, 12.16], [11.33, 7.78, 7.02], [8.74, 10.94, 8.52], [7.65, 10.74, 12.04], [10.48, 10.55, 5.14], [6.44, 3.33, 10.84], [2.07, 9.54, 5.54], [8.68, 6.72, 4.33], [10.7, 0.95, 1.67], [3.18, 9.45, 9.1], [5.06, 5.46, 1.08], [7.95, 4.47, 7.53], [1.43, 0.65, 3.91], [8.18, 7.92, 9.96], [3.17, 3.37, 6.95], [0.74, 6.37, 1.31], [5.27, 10.43, 8.45], [1.06, 2.67, 7.5], [8.48, 0.81, 8.64], [3.08, 8.56, 3.55], [10.92, 7.12, 4.82], [2.76, 8.4, 11.16], [4.43, 0.45, 5.1], [6.29, 10.02, 6.24], [9.16, 7.86, 7.82], [2.83, 4.41, 10.59], [6.69, 3.56, 4.18], [1.55, 2.6, 9.79], [0.85, 8.5, 2.34], [7.6, 11.99, 3.11], [7.44, 7.08, 1.02], [6.64, 1.19, 10.02], [0.92, 9.77, 11.35], [6.05, 6.95, 9.9], [12.21, 5.2, 4.66], [11.52, 1.58, 3.72], [11.12, 4.85, 10.13], [7.1, 8.1, 3.13], [2.26, 11.96, 1.98], [7.76, 10.0, 1.92], [4.35, 9.36, 0.13], [6.9, 2.8, 6.33], [3.36, 1.98, 3.71], [10.87, 3.83, 3.38], [7.12, 9.99, 9.88], [1.81, 6.31, 11.57], [1.74, 11.18, 9.69], [0.04, 11.32, 8.19], [1.7, 5.05, 3.21], [4.44, 7.02, 8.06], [10.48, 1.95, 8.84], [3.9, 10.31, 2.25], [10.42, 0.52, 5.47], [10.7, 10.63, 9.61], [4.86, 1.78, 6.94], [8.32, 3.66, 12.16], [11.88, 0.94, 7.29], [6.84, 0.46, 12.23], [12.3, 4.6, 6.93], [3.28, 4.02, 4.77], [5.18, 5.25, 4.52], [0.09, 6.68, 10.05], [9.93, 5.35, 12.03], [9.9, 9.26, 1.58], [12.27, 9.81, 6.44], [3.99, 4.82, 8.58], [0.79, 10.47, 1.07], [9.79, 11.77, 11.49], [11.5, 4.63, 1.23], [7.9, 6.48, 6.47], [12.13, 2.45, 0.49], [8.94, 1.43, 0.19], [6.27, 4.78, 9.14], [8.63, 4.56, 3.47], [6.6, 12.02, 5.2], [11.22, 8.92, 3.45], [5.67, 6.8, 6.14], [7.4, 4.83, 1.51], [5.3, 8.54, 4.69], [4.84, 0.38, 8.82], [11.37, 8.65, 10.71], [4.47, 3.69, 12.07], [2.92, 0.71, 10.14]]}}, "density": {"method": "It's an input.", "g_per_cm3": 2.28}, "pressure": {"method": "The static pressure at that density, in r²SCAN+rVV10 by our DFT code.", "known_error": "It was within 1.5 GPa of VASP's in 19 films. It depends on the quench, and isn't a prediction of a deposited film's stress.", "gpa": 2.7}, "thermal_conductivity": {"method": "Calculated by the harmonic theory of Allen and Feldman, in r²SCAN+rVV10 without spin, by our plane-wave PAW DFT code. That relaxed the cell's atoms again at its volume, to 0.003 eV/Å, and found its force constants by perturbation theory, at 500 eV and the k-point (¼, ¼, ¼). They were interpolated to 4×4×4 wavevectors. The long-ranged forces of the Born charges are left out in this cell, where the filled and empty levels at that k-point, which may be a defect's, lie within 0.5 eV, and the levels there are smeared by 0.05 eV. A mode's diffusivity sums its couplings to the others by the heat flux, and we gave that sum's delta function a Gaussian's standard deviation of 1.2 meV, which is four spacings of the lower half of the modes. The modes have Bose–Einstein statistics, and the structure is frozen at every temperature. Anharmonicity, the long free paths of sound waves, any electrons' heat and a film's interfaces are left out.", "known_error": "It failed its check, and can read far too low. For 17 films of silicon nitride, silicon and carbon at room temperature, it gave a median 0.7 of the measured value, and 0.4 to 1.0 for eight in ten. It told them apart no better than one constant does. Hydrogenated silicon came out at a third of the measured value, and a bulk diamond-like carbon at under a tenth. Three carbon films read 0.8 to 1.5 at room temperature, and 0.4 to 0.9 at 100 K.", "cautions": ["Some of these results are doubtful; see the notes after them."], "at_300_k_w_per_m_k": 0.675, "along_x_y_and_z_at_300_k_w_per_m_k": [0.704, 0.66, 0.66], "by_temperature_w_per_m_k": {"100 K": 0.417, "150 K": 0.537, "200 K": 0.607, "250 K": 0.649, "300 K": 0.675, "400 K": 0.704, "500 K": 0.719, "600 K": 0.727}, "notes_on_the_results": {"cautions": ["In this cell, halving or doubling the Gaussian changes the value at 100 K by 15%."]}}, "run_times": ["r²SCAN+rVV10 relaxation, perturbation theory and Allen–Feldman sums in our DFT code (105 atoms): 1,366 s on 16 vCPUs (AMD EPYC)."]}